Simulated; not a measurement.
{"formula": "Li2MnVF6", "space_group": "R3", "property": "band gap", "method": {"name": "HSE06, without phonons or spin–orbit coupling", "program": "dft", "known_error": "In our tests on 44 magnetic insulators of 3d metals, HSE06 missed the measured gap, mostly an edge of absorption, by 0.7 eV on average, and was usually too wide."}, "notes": ["The least direct gap is taken within one spin.", "Excitations within a partly filled d shell can absorb light far below this gap.", "Coordinates of k are in the reciprocal axes of the conventional cell.", "The remaining notes are on the crystal's structure and ground state.", "r²SCAN+U can choose the wrong magnetic order, or give one to a crystal that really has none."], "values": {"band_gap_eV": 3.65, "gap_type": "between opposite spins", "valence_top_at": "zone-boundary point k = (0, 0, 1.5)", "conduction_bottom_at": "Γ", "least_direct_gap_eV": 3.87, "least_direct_gap_at": "Γ", "sizes_of_the_largest_moments_within_atomic_spheres_μB": {"Mn": 4.24, "V": 2.28}}, "structure": {"cell": {"a": 5.191, "c": 14.132}, "sites": [["Li", "3a", 0, 0, 0], ["Li", "3a", 0, 0, 0.4919], ["Mn", "3a", 0, 0, 0.2072], ["V", "3a", 0, 0, 0.7015], ["F", "9b", 0.011, 0.316, 0.1063], ["F", "9b", 0.0161, 0.6989, 0.6079]], "relaxed_in": "r²SCAN+U (U = 1.7 eV on Mn and 1 eV on V)", "starting_structure": "a calculated one from the Alexandria database"}, "ground_state": {"method": "r²SCAN+U", "program": "dft", "energy_above_hull_meV_per_atom": 23, "band_gap_eV": 2.61, "magnetic_order": "ferrimagnetic"}, "notes_on_the_results": {"notes": ["The valence top is in the minority spin, and the conduction bottom in the other."]}, "run_times": {"this_property": ["HSE06 single point (10 atoms, 4×4×4 k-mesh, spin-polarised): 15 s on 16 vCPUs (Intel Xeon)."]}}